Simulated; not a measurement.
{"formula": "Sr2CuO3", "space_group": "Immm", "property": "vacancy", "of": {"defect": "O vacancy", "site": ["O", "2d", 0.5, 0, 0.5], "charge": 0}, "method": {"name": "r²SCAN supercell, relaxed in a fixed cell", "program": "dft", "known_error": "In 25 pure metals the vacancy's energy was 0.3 eV from the measured one on average and up to 1.1 eV off, and O's in twelve oxides 0.8 eV and up to 1.9; no alloy or metallic compound was checked, and of magnetic compounds only two oxides, whose O vacancies were 0.3 and 0.9 eV too high."}, "notes": ["It is in an antiferromagnetic supercell of 72 atoms that repeats every 10.5 Å.", "In the compound the chemical potential of O is at most its element's, and wherever it is lower, the vacancy costs less by as much.", "Only the neutral defect was calculated, though in a crystal with a gap a charged one may cost less.", "An element's sites are numbered in the order in which the structure lists them.", "The remaining notes are on the crystal's structure and ground state.", "r²SCAN can choose the wrong magnetic order, or give one to a crystal that really has none."], "caution": "The crystal's structure or ground state is in some doubt; see the notes after the results.", "structure": {"cell": {"a": 3.51, "b": 3.915, "c": 12.64}, "sites": [["Sr", "4i", 0, 0, 0.3528], ["Cu", "2a", 0, 0, 0], ["O", "2d", 0.5, 0, 0.5], ["O", "4i", 0, 0, 0.1544]], "relaxed_in": "r²SCAN", "starting_structure": "a measured one from the Crystallography Open Database"}, "values": {"formation_energy_with_its_atom_put_in_its_element_eV": 2.79, "the_same_with_no_atom_moved_eV": 3.35, "element_as": "O₂ molecules", "change_of_net_moment_muB": 0.0}, "ground_state": {"method": "r²SCAN", "program": "dft", "energy_above_hull_meV_per_atom": 0, "magnetic_order": "antiferromagnetic"}, "notes_on_the_results": {"notes": ["Of the sites that DFT relaxed, the cheapest is O1.", "Relaxing moves the nearest atoms: 2 Cu by 0.07 Å inwards on average.", "The crystal's gap in r²SCAN is 1.14 eV, and the vacancy leaves no level deep in it, and no free electrons or holes. Its filled levels lie up to about 0.3 eV above the valence band, so any electrons that it frees lie there or lower.", "A learned potential (PET-OMat) gave DFT its first guess, and found no other low minimum by pushing the atoms around this vacancy. A further site was relaxed only with that potential, which puts O2 higher, though it can misrank them.", "The remaining notes are on the crystal's structure and ground state.", "Without a U, the gap in r²SCAN of a compound with moments on an open d shell can be several times too narrow."]}, "run_times": {"this_property": ["The learned potential PET-OMat, relaxations of a supercell with a vacancy (71 atoms, 2 defect positions): 40 s on 16 vCPUs (AMD EPYC).", "r²SCAN relaxation in a fixed cell, 2 runs (9 k-points, spin-polarised, 5 steps): 48 s (72 atoms) and 60 s (71 atoms) on 16 vCPUs (AMD EPYC).", "r²SCAN single point, 2 runs (12 atoms, spin-polarised): 22 s (108 k-points) and 25 s (54 k-points) on 4 vCPUs (AMD EPYC).", "r²SCAN single point, 2 runs (71 atoms, spin-polarised): 39 s (9 k-points) and 84 s (18 k-points) on 16 vCPUs (AMD EPYC).", "Together these used 75 vCPU-minutes.", "Its runs, timed or not, include those on the perfect crystal, but not any shared ones behind its element's energy."]}}